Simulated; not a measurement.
{"formula": "Ba2AuTe3", "space_group": "Cmcm", "property": "Bader charges", "method": {"name": "r²SCAN+rVV10, with Bader's analysis of the density", "program": "our DFT code", "known_error": "In our tests on over 100 crystals, our DFT code's and VASP's mean charges of an element differed by 0.01 e in the median, and by about 0.3 e at most, in perchlorates, where our DFT code's match a calculation with all the electrons."}, "notes": ["Sites are numbered by element in the order of the structure's list, and are given only where an element's atoms differ by 0.05 e or more.", "A Bader charge is not an oxidation state: in a salt it's usually smaller, and in an alloy it also counts how the atoms share the space.", "Our own script averages the atoms' charges, and gives any maximum of the density on a bond between two like atoms of a non-metal or metalloid to those atoms.", "Electrons between the atoms, as in an electride, count as an atom's unless the density has a maximum there.", "The values leave out spin–orbit coupling."], "structure": {"cell": {"a": 4.77, "b": 13.627, "c": 13.342}, "sites": [["Ba", "4a", 0, 0, 0], ["Ba", "4c", 0, 0.252, 0.25], ["Au", "4c", 0, 0.5423, 0.25], ["Te", "4c", 0, 0.944, 0.25], ["Te", "8f", 0, 0.3335, 0.5809]], "relaxed_in": "r²SCAN+rVV10", "starting_structure": "a calculated one from the Alexandria database"}, "values": {"mean_charges_e": {"Ba": 1.41, "Au": -0.42, "Te": -0.8}, "charges_of_unlike_sites_e": {"Te1": -0.66, "Te2": -0.87}, "mean_basin_volumes_Å3": {"Ba": 28.8, "Au": 27.8, "Te": 43.8}}, "ground_state": {"method": "r²SCAN+rVV10", "program": "our DFT code", "energy_above_hull_meV_per_atom": 111, "magnetic_order": "none"}, "run_times": {"this_property": ["Our DFT code, r²SCAN+rVV10 single point with Bader charges (12 atoms, 216 k-points): 21 s on 16 vCPUs (Intel Xeon)."]}}